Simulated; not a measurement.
{"formula": "Cs3ZnBr5", "space_group": "I4/mcm", "property": "orbital make-up of the electronic states", "method": {"name": "r²SCAN+rVV10, with Löwdin's projections of the states", "program": "our DFT code", "known_error": "In our tests on 61 crystals, our DFT code and VASP agreed within 0.05 eV on a centre and 1 point on a share nine times in ten, but another choice of orbitals often changes a share by 10 to 60% of itself, and typically moves a centre by 0.1 eV, or by 0.3 for an early metal's d and 0.7 for a metal's p."}, "notes": ["Our DFT code projects the states on free atoms' orbitals, made orthogonal by Löwdin's method, and our own script averages over energy, so counts and shares are approximate.", "A shell's centre is the mean energy of the middle 80% of its filled states, over all its element's atoms, and its marks are the means around their 10% and 90% points. Its count includes its share of the bonds, so a formally empty shell has one too.", "In our tests against measurement (in arXiv:1505.05245 and arXiv:2007.11150), r²SCAN put the d states of Zn and Cd 1.6 to 3.2 eV too high.", "Energies are from the valence-band top, and states are counted down to −17 eV. A shell may have gaps between its marks, so its centre is a mean and needn't be a level. Weight in a distant band can pull a mark far out, and the centre too.", "The shares of the highest filled and the lowest empty state are means over any states that are degenerate with them. Those within 0.3 eV can differ, since a flatter band nearby can outweigh that state.", "The empty d shell of Cs isn't projected on, so the other atoms' shares take in part of that weight.", "These states are calculated without spin–orbit coupling, which would split Br 4p and Cs 5p.", "The remaining notes are on the crystal's structure and ground state.", "The gap of a halide in r²SCAN+rVV10 is typically 25 to 35% too narrow, by our tests."], "caution": "Some of these results are doubtful; see the notes after them.", "structure": {"cell": {"a": 9.485, "c": 15.068}, "sites": [["Cs", "4a", 0, 0, 0.25], ["Cs", "8h", 0.1578, 0.6578, 0], ["Zn", "4b", 0, 0.5, 0.25], ["Br", "4c", 0, 0, 0], ["Br", "16l", 0.145, 0.645, 0.3435]], "relaxed_in": "r²SCAN+rVV10", "starting_structure": "a calculated one from the Materials Project"}, "values": {"filled_shells": {"Cs 5p": {"electrons_per_atom": 6.0, "centre_eV": -6.66, "lower_mark_eV": -6.9, "upper_mark_eV": -6.5}, "Zn 3d": {"electrons_per_atom": 10.0, "centre_eV": -5.57, "lower_mark_eV": -5.6, "upper_mark_eV": -5.0}, "Br 4p": {"electrons_per_atom": 5.7, "centre_eV": -1.14, "lower_mark_eV": -2.8, "upper_mark_eV": -0.2}}, "shares_within_0.3_eV_of_the_valence_band_top_percent": {"Br 4p": 96, "the rest": 3}, "shares_within_0.3_eV_of_the_conduction_band_bottom_percent": {"Br 4p": 13, "the rest": 87}, "shares_of_the_highest_filled_state_percent": {"Br 4p": 98, "the rest": 2}, "shares_of_the_lowest_empty_state_percent": {"Br 4p": 9, "the rest": 91}}, "ground_state": {"method": "r²SCAN+rVV10", "program": "our DFT code", "energy_above_hull_meV_per_atom": 0, "magnetic_order": "none"}, "notes_on_the_results": {"notes": ["The highest energy at which Cs 5p holds most of the states is −6.48 eV, and the next band begins 0.85 eV above that.", "The rest of the states lies in shells that aren't named, such as most elements' outer s, or in no orbital, as between the atoms. At the conduction-band bottom it is so large that the named shells are a poor description. Most metals' empty p shells aren't projected on, so their neighbours' counts and shares take in part of that weight."]}, "run_times": {"this_property": ["Our DFT code, r²SCAN+rVV10 single point with density of states (18 atoms, 4×4×4 k-mesh, 8×8×8 k-mesh for the density of states): 32 s on 16 vCPUs (AMD EPYC)."]}}